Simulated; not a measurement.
{"formula": "Ti2Ge3Si", "space_group": "Pmma", "property": "phonon-limited electrical resistivity", "method": {"name": "Harmonic phonons and their coupling to the electrons by linear response in r²SCAN, without spin–orbit coupling, and then the Boltzmann equation, whose result our own script scales to the converged plasma energy", "program": "dft", "known_error": "In our tests it gave 0.35 to 1.6 times the measured resistivities of 37 compounds, and typically 0.85 times."}, "notes": ["The resistivity is the ordered model's. Scattering by disorder is left out, and can far outweigh the phonons', so the disordered alloy's may be many times higher.", "The mesh of phonons stands for a supercell 13 Å wide. The electrons' smearing of 0.4 eV, with which the phonons were calculated, can hide a weak charge-density wave.", "The resistivity that is given without an axis is the inverse of the conductivity's mean over directions, the mean free path is a mean too, and the plasma energy a root mean square.", "In our tests on 20 superconductors, λ in r²SCAN was typically 1.5 times the value inferred from experiment."], "values": {"resistivity_300K_microohm_cm": 23, "resistivity_by_axis_300K_microohm_cm": {"a": 17, "b": 19, "c": 60}, "resistivity_rise_300K_percent_per_K": 0.4, "resistivity_77K_microohm_cm": 2.2, "resistivity_of_8nm_wire_along_best_of_three_axes_300K_microohm_cm": 36, "current_weighted_mean_free_path_300K_nm": 12, "drude_lifetime_300K_fs": 24, "electronic_thermal_conductivity_by_wiedemann_franz_300K_W_per_m_K": 31, "plasma_energy_eV": 3.0, "plasma_energy_by_axis_eV": {"a": 3.5, "b": 3.3, "c": 1.9}, "root_mean_square_fermi_speed_1e6_m_per_s": 0.46, "states_of_both_spins_at_fermi_level_per_eV_per_atom": 0.25, "electron_phonon_coupling_lambda": 0.19, "transport_electron_phonon_coupling": 0.2, "phonon_energy_below_which_half_of_the_transport_coupling_lies_meV": 30, "phonon_energy_below_which_half_of_the_resistivity_at_77K_lies_meV": 19}, "structure": {"cell": {"a": 3.639, "b": 3.61, "c": 14.252}, "sites": [["Ti", "2e", 0.25, 0, 0.1079], ["Ti", "2f", 0.25, 0.5, 0.6076], ["Ge", "2e", 0.25, 0, 0.4379], ["Ge", "2e", 0.25, 0, 0.7497], ["Ge", "2f", 0.25, 0.5, 0.9379], ["Si", "2f", 0.25, 0.5, 0.2499]], "relaxed_in": "r²SCAN", "starting_structure": "an ordered model of a disordered alloy, made by putting other elements into a structure from the Materials Project or the Crystallography Open Database and relaxing it with the learned potential PET-OMat"}, "ground_state": {"method": "r²SCAN", "program": "dft", "energy_above_hull_meV_per_atom": 54, "magnetic_order": "none"}, "notes_on_the_results": {"notes": ["In μΩ cm, the resistivity is 1207 times the transport coupling, λ_tr, over the square of the plasma energy in eV, times 0.90 for how fully 300 K excites the phonons, and times 0.97 for the rest: the current favours the states that scatter least, and the bands change within kT of the Fermi level. The rise with temperature and the value at 77 K are by Ziman's formula, which at 77 K lay 10 to 80% above the full Boltzmann equation in our tests.", "The wire is a square one along a, the best of three directions at right angles, whose walls scatter every electron diffusely. Wires in other directions may differ: in our two tests on cubic metals, they gave up to 7% more in NiAl, and about twice as much in ReO₃.", "The mean free path isn't scaled to the converged plasma energy, and its convergence with the mesh for the Fermi surface wasn't checked. With an eighth of the points on the mesh for the Fermi surface, the resistivity comes out 4% lower, and changes by up to 5% along single directions, and the wire's differs by 3%. The full mesh's density of states is within 3% of the converged one. The phonons' own mesh wasn't refined. The phonons were calculated directly at only some of the wavevectors that would double the primitive cell, so an instability there could be missed. They are only interpolated at q = (0, 0, 0.5), q = (0, 0.5, 0.5), q = (0.5, 0, 0), q = (0.5, 0, 0.5), q = (0.5, 0.5, 0) and q = (0.5, 0.5, 0.5) in the reciprocal axes of the cell that is given."]}, "run_times": {"this_property": ["r²SCAN single point (12 atoms, 50 k-points): 7 s on 4 vCPUs (AMD EPYC).", "r²SCAN single point (12 atoms, 504 k-points): 10 s on 16 vCPUs (AMD EPYC).", "r²SCAN relaxation (12 atoms, 200 k-points, 3 steps): 9 s on 16 vCPUs (AMD EPYC).", "r²SCAN DFPT electron–phonon coupling with its ground state, Boltzmann resistivity and Eliashberg equations (12 atoms, 324 k-points, 12-point q-mesh, 6,144-point fine k- and q-mesh): 4.1 h on 60 vCPUs (Intel Xeon).", "Together these used 243 vCPU-hours."]}}